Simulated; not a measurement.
{"formula": "BaLaAu3", "space_group": "Cmcm", "property": "optical response and colour of a metal", "method": {"name": "r²SCAN", "program": "dft", "known_error": "In our tests on 21 metals, its reflectance near 633 nm missed the measured one by 4 percentage points in the median, but by 19 to 28 in copper, TiN and AuAl₂, and in an earlier test by 38 in VN."}, "notes": ["The spectrum is that of independent particles, without local fields or spin–orbit coupling. The free electrons' damping isn't calculated, but taken as 0.1 eV. The transitions between bands are smeared by 0.1 eV, and their lifetimes, which would smooth peaks and dips, are left out.", "A reflectance is a flat surface's at normal incidence, and the colour is that of its mirror reflection in daylight. They and ε are means over polarisations. The film is free-standing and has that mean ε, and the sunlight is AM1.5G. The sphere is far smaller than the wavelength, and a value for a range is a mean over photon energy.", "r²SCAN puts the filled d bands of Au too high, so any transitions from them begin too low, in a true metal by some tenths of an eV. r²SCAN misplaces the f levels of La, so the transitions from or to them are unreliable.", "The lowest plasmon is taken as the first energy at which ε₁ rises through zero with an ε₂ under 2, or under 5 if that zero is sharp. The strongest peak of energy loss can lie far higher. Over 8 eV ε₁ often grazes zero, so the plasmon can be many eV wide, and another zero could have counted. Its energy hasn't been tested against measurement."], "structure": {"cell": {"a": 4.169, "b": 29.153, "c": 4.664}, "sites": [["Ba", "4c", 0, 0.0722, 0.25], ["La", "4c", 0, 0.7976, 0.25], ["Au", "4c", 0, 0.3765, 0.25], ["Au", "4c", 0, 0.4732, 0.25], ["Au", "4c", 0, 0.6882, 0.25]], "relaxed_in": "r²SCAN", "starting_structure": "a calculated one from the Alexandria database"}, "values": {"unscreened_plasma_energy_of_free_electrons_eV": 3.36, "least_unscreened_plasma_energy_over_polarisations_eV": 2.48, "polarisation_of_plasmon_and_onset": "along c", "lowest_plasmon_eV": 10.97, "interband_onset_eV": null, "reflectance_percent": {"450 nm": 43, "550 nm": 46, "633 nm": 47, "650 nm": 48}, "permittivity_at_633_nm": {"ε1": -2.2, "ε2": 11}, "interband_ε2": {"0.5 eV": 49, "0.75 eV": 34, "1 eV": 31, "1.25 eV": 25, "1.5 eV": 19, "2 eV": 11, "3 eV": 6.0, "5 eV": 6.8}, "plasmonic_quality_−ε1/ε2_at_633_nm": 0.2, "colour_CIELAB": {"L*": 73, "a*": 2, "b*": 4, "C*": 4}, "sunlight_absorbed_by_an_opaque_piece_percent": 45, "daylight_through_a_10_nm_film_percent": 41, "width_of_hyperbolic_range_eV": 0.0, "absorption_of_a_small_sphere_in_water_um2_per_um3": {"400 to 700 nm": 27, "700 to 1350 nm": 7.6}, "mean_interband_ε2_from_800_to_2500_nm": 31}, "ground_state": {"method": "r²SCAN", "program": "dft", "energy_above_hull_meV_per_atom": 1, "magnetic_order": "none"}, "notes_on_the_results": {"notes": ["The free electrons' plasma energy is 3.36 eV (3.4 along a, 2.5 along b and 4.0 along c). The plasmon is given for light polarised along c, where the crystal conducts best. That polarisation's ε₁ first rises through zero at 3.03 eV, but with an ε₂ of 7.4 that is too damped to count as a plasmon. The lowest zero that is sharp, or has little loss, is the plasmon at 10.97 eV.", "For light polarised along c, the ε₂ of the transitions between bands is already over 1 at 0.3 eV, the lowest energy that is looked at, so no onset is given. A clear window, in which it stays under 1 just above the plasmon, is looked for only where the plasmon lies under 5 eV.", "At 633 nm, by axis, ε is −0.66 + 6.4i along a, −3.8 + 15i along b and −2.2 + 11i along c. Depending on the polarisation, it reflects 37% along a, 55% along b and 48% along c, a contrast of 17 points by the unrounded values.", "The absorption of a small sphere of it in water has no strong, clear peak between 0.5 and 5 eV, but rises to 57 μm² per μm³ by 5 eV. The sphere's plasmon needs ε₁ near −3.5 and a small ε₂.", "From 2.25 eV to 3.41 eV, ε₁ is negative for one polarisation and positive for another, and that is the widest of several such stretches. But to count as hyperbolic it has to be larger in size than ε₂ in both, and no such range is 0.05 eV wide. Within that stretch it comes nearest at 3.04 eV, where ε is 2.6 + 5.2i along a, −2.9 + 5.5i along b and 0.03 + 7.4i along c."]}, "run_times": {"this_property": ["r²SCAN single point with independent-particle optics (10 atoms, 384 k-points, 192-point k-mesh for the optics, 194 bands, k·p interpolation between the k-points): 59 s on 16 vCPUs (AMD EPYC)."]}}